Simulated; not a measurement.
{"material": "an amorphous solid of 49.3% PbO, 50.7% SiO₂ by moles", "nominal_atomic_percent": {"O": 60.12, "Pb": 19.65, "Si": 20.23}, "how_its_cells_were_made": "The learned potential PET-MAD-S 1.6 cooled 6 melts of about 99 atoms (starting temperature 3600 to 4400 K) at 78 to 96 K/ps, with its pressure corrected to DFT's, to 45% of their starting temperature, and then to 300 K in a few ps. VASP, in r²SCAN+rVV10 without spin, then relaxed each glass's atoms and volume at 0 K. Springs kept the hot anions from pairing. So fast a quench leaves more disorder than a real glass has, and the composition may really crystallise or unmix.", "cell": "Number 3 of 6. One cell's values scatter about the glass's.", "atoms_in_the_cell": {"O": 59, "Pb": 19, "Si": 20}, "structure": {"method": "A learned potential's quench, last relaxed in r²SCAN+rVV10 by our DFT code.", "cubic_cell_side_angstrom": 11.627, "positions_angstrom": {"O": [[0.87, 0.19, 3.0], [5.89, 6.86, 11.06], [0.78, 10.23, 0.91], [6.14, 6.05, 6.27], [2.46, 9.74, 2.88], [10.98, 6.56, 2.74], [6.19, 0.33, 2.23], [9.95, 4.08, 2.59], [0.83, 4.62, 1.79], [10.54, 4.55, 7.61], [2.52, 7.29, 8.61], [0.66, 2.59, 7.11], [5.52, 5.31, 3.18], [7.23, 10.71, 0.13], [8.57, 5.2, 9.33], [5.38, 9.48, 1.67], [2.48, 0.17, 6.06], [8.81, 0.71, 10.23], [4.69, 11.56, 0.12], [8.3, 0.62, 3.7], [3.4, 1.08, 3.33], [4.94, 7.8, 7.75], [1.58, 4.94, 7.73], [7.86, 4.59, 5.01], [8.75, 6.28, 6.88], [10.35, 5.45, 0.35], [3.37, 6.79, 2.4], [4.32, 9.06, 9.85], [10.71, 8.34, 0.24], [6.97, 11.38, 8.11], [10.49, 6.98, 8.7], [11.43, 9.41, 3.3], [8.36, 1.25, 1.13], [0.5, 10.47, 7.14], [8.78, 11.37, 6.11], [3.06, 9.65, 7.53], [11.52, 10.16, 10.07], [6.99, 4.49, 0.13], [9.86, 10.8, 0.49], [2.26, 0.24, 8.73], [2.16, 1.74, 1.14], [4.22, 3.05, 7.83], [5.86, 2.1, 9.68], [3.24, 4.14, 2.75], [1.23, 2.61, 3.5], [0.99, 7.22, 6.44], [4.87, 8.09, 5.07], [5.08, 4.62, 9.83], [9.69, 2.06, 5.42], [6.99, 2.81, 2.85], [3.45, 2.53, 10.37], [0.29, 3.63, 9.65], [3.45, 6.2, 6.36], [7.02, 1.71, 5.82], [7.93, 7.16, 4.52], [4.5, 5.06, 0.71], [1.33, 5.02, 4.41], [9.26, 9.95, 8.22], [7.32, 9.16, 6.61]], "Pb": [[3.51, 8.56, 0.94], [0.12, 6.69, 10.63], [7.62, 1.87, 8.37], [4.41, 2.2, 0.92], [6.79, 9.07, 4.44], [9.05, 3.77, 10.95], [6.6, 8.26, 9.59], [9.71, 8.32, 2.35], [10.24, 4.19, 4.91], [0.0, 0.67, 5.47], [10.65, 8.49, 6.85], [4.64, 11.58, 9.4], [1.51, 7.26, 4.06], [5.86, 3.42, 4.81], [2.77, 2.83, 6.21], [10.61, 0.02, 8.79], [1.35, 1.71, 10.49], [3.88, 10.84, 4.39], [7.62, 5.15, 2.34]], "Si": [[0.35, 3.88, 8.07], [1.65, 4.15, 3.12], [10.9, 5.17, 1.87], [8.0, 10.44, 7.28], [5.84, 10.87, 1.02], [8.39, 1.1, 5.27], [7.66, 6.08, 5.66], [5.68, 5.28, 11.2], [0.95, 10.24, 2.53], [2.05, 10.95, 7.42], [7.47, 1.32, 2.49], [2.08, 6.41, 7.27], [8.56, 0.06, 0.03], [4.61, 3.13, 9.37], [9.55, 5.74, 8.2], [1.95, 1.38, 2.68], [3.64, 8.48, 8.51], [4.19, 5.41, 2.28], [4.86, 7.05, 6.27], [11.12, 9.89, 11.57]]}}, "density": {"method": "The volume that VASP's r²SCAN+rVV10 gave after the learned potential's quench.", "known_error": "It was 4% from the measured density (root mean square) in 45 oxide glasses and dense films.", "g_per_cm3": 5.75}, "thermal_conductivity": {"method": "Calculated by the harmonic theory of Allen and Feldman, in r²SCAN+rVV10 without spin, by our plane-wave PAW DFT code. That relaxed the cell's atoms again at its volume, to 0.003 eV/Å, and found its force constants by perturbation theory, at 500 eV and Γ. They were interpolated to 4×4×4 wavevectors, with the long-ranged forces of the Born charges. A mode's diffusivity sums its couplings to the others by the heat flux, and we gave that sum's delta function a Gaussian's standard deviation of 1.1 meV, which is four spacings of the lower half of the modes. The modes have Bose–Einstein statistics, and the structure is frozen at every temperature. Anharmonicity, the long free paths of sound waves, any electrons' heat and a film's interfaces are left out.", "known_error": "It usually reads low, and it failed its check on films. For about 55 bulk oxide glasses at room temperature, it gave a median 0.8 of the measured value, and 0.65 to 1.1 for eight in ten. About a quarter of those were measured as diffusivities, which we multiplied by our own heat capacities. For 19 oxide and nitride films the median was 0.8 too, but that range was 0.5 to 1.6, and it predicted the changes between one laboratory's films no better than assuming none. In–Zn and In–Ga–Zn oxides read 0.45 to 0.75, and no oxide of Hf or Zr could be checked. Other temperatures are nearly unchecked, and the cold values can be much lower still, as Si₃N₄'s was at 100 K.", "cautions": ["Some of these results are doubtful; see the notes after them."], "at_300_k_w_per_m_k": 0.407, "along_x_y_and_z_at_300_k_w_per_m_k": [0.46, 0.379, 0.382], "by_temperature_w_per_m_k": {"100 K": 0.241, "150 K": 0.304, "200 K": 0.349, "250 K": 0.382, "300 K": 0.407, "400 K": 0.443, "500 K": 0.466, "600 K": 0.481}, "notes_on_the_results": {"cautions": ["In this cell, some interpolated modes away from Γ are imaginary, and are left out."]}}, "dielectric_response": {"method": "Perturbation theory in r²SCAN+rVV10 by our DFT code, on a shifted 2×2×2 mesh, with the ions' part from the harmonic modes at Γ. One soft mode can dominate that part in a cell.", "known_error": "These weren't themselves checked against measurements. In 356 oxide cells both constants were a median 2% above those of a method in VASP, whose static constant erred by about 25% against measured oxides. That one was 1.6 to 1.8 times too high for five of nine films with much La or Zr, and only 0.4 to 0.6 of the four highest measured constants, those of Nb₂O₅, SrTa₂O₆, LaLuO₃ and a bismuth borate.", "electronic_dielectric_constant": 3.49, "static_dielectric_constant": 12.0, "mean_born_charges_e": {"O": -2.05, "Pb": 2.87, "Si": 3.32}}, "run_times": ["r²SCAN+rVV10 relaxation, perturbation theory with a field and Allen–Feldman sums in our DFT code (98 atoms): 603 s on 16 vCPUs (AMD EPYC)."]}